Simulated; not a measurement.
{"formula": "NbMnIr2", "space_group": "P4/mmm", "property": "orbital make-up of the electronic states", "method": {"name": "r²SCAN, with Löwdin's projections of the states", "program": "our DFT code", "known_error": "In our tests on 61 crystals, our DFT code and VASP agreed within 0.05 eV on a centre and 1 point on a share nine times in ten, but another choice of orbitals often changes a share by 10 to 60% of itself, and typically moves a centre by 0.1 eV, or by 0.3 for an early metal's d and 0.7 for a metal's p."}, "notes": ["Our DFT code projects the states on free atoms' orbitals, made orthogonal by Löwdin's method, and our own script averages over energy, so counts and shares are approximate.", "A shell's centre is the mean energy of the middle 80% of its filled states, over all its element's atoms, and its marks are the means around their 10% and 90% points. Its count includes its share of the bonds, so a formally empty shell has one too.", "Energies are from the Fermi level, and states are counted down to −12 eV, or −17 for Nb 4d. A shell may have gaps between its marks, so its centre is a mean and needn't be a level. Weight in a distant band can pull a mark far out, and the centre too.", "Densities of states are of both spins, and are converged to about 5%, except beside narrow peaks and in dips. Those at the Fermi level are averaged over about 0.1 eV, so beside a steep edge they take in its tail.", "The rest of the states lies in shells that aren't named, such as most elements' outer s, or in no orbital, as between the atoms. Most metals' empty p shells aren't projected on, so their neighbours' counts and shares take in part of that weight.", "These states are calculated without spin–orbit coupling, which would split Ir 5d.", "The remaining notes are on the crystal's structure and ground state.", "r²SCAN can give a metal moments that are too large, or that the real one lacks, and can choose the wrong order."], "structure": {"cell": {"a": 4.015, "c": 3.671}, "sites": [["Nb", "1a", 0, 0, 0], ["Mn", "1c", 0.5, 0.5, 0], ["Ir", "2e", 0, 0.5, 0.5]], "relaxed_in": "r²SCAN", "starting_structure": "a calculated one from the Alexandria database"}, "values": {"filled_shells": {"Nb 4d": {"electrons_per_atom": 4.2, "centre_eV": -3.69, "lower_mark_eV": -6.1, "upper_mark_eV": -0.9}, "Mn 3d": {"electrons_per_atom": 5.6, "centre_eV": -2.83, "lower_mark_eV": -5.2, "upper_mark_eV": -0.9}, "Ir 5d": {"electrons_per_atom": 8.0, "centre_eV": -3.53, "lower_mark_eV": -5.7, "upper_mark_eV": -1.3}}, "states_at_the_fermi_level_per_eV_per_atom": 0.69, "mean_states_per_eV_per_atom_in_ranges_from_the_fermi_level": {"−1.5 to 0 eV": 0.72, "−0.3 to 0 eV": 0.53, "0 to 0.3 eV": 0.75, "0 to 1.5 eV": 0.84}, "shares_at_the_fermi_level_percent": {"Mn 3d": 31, "Ir 5d": 29, "Nb 4d": 29, "the rest": 11}, "states_at_the_fermi_level_per_eV_per_atom_of_its_element": {"Nb 4d": 0.8, "Mn 3d": 0.84, "Ir 5d": 0.4}}, "ground_state": {"method": "r²SCAN", "program": "our DFT code", "energy_above_hull_meV_per_atom": 15, "magnetic_order": "antiferromagnetic"}, "notes_on_the_results": {"notes": ["Within 1.5 eV of the Fermi level the density of states, per eV and atom and averaged over about 0.1 eV, is highest (1.12) at +1.30 eV. Within 1.5 eV of the Fermi level it is lowest (0.44) at −0.30 eV."]}, "run_times": {"this_property": ["Our DFT code, r²SCAN single point with density of states (8 atoms, 360 k-points, 2,592-point k-mesh for the density of states, spin-polarised): 37 s on 16 vCPUs (AMD EPYC)."]}}